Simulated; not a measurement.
{"formula": "ZrSiO4", "space_group": "I4_1/amd", "property": "the elastic constants, and the bulk, shear and Young's moduli", "method": {"name": "small strains, starting from the crystal as relaxed in r²SCAN", "program": "VASP 6.6.1", "run_in": "r²SCAN", "as_run": ["VASP strained the relaxed crystal, in r²SCAN."], "in_general": "The cell is strained slightly along each independent direction, its atoms are relaxed, and the elastic constants are read from the stresses, in the ground state's own method and magnetic order. The moduli are Hill's means for a dense polycrystal at 0 K. They say how a perfect crystal gives at first, and nothing of when it yields or breaks. Our DFT code, VASP or ABINIT gives the forces and stresses, and our own scripts fit the constants to them. Outside our DFT code they also relax the atoms, and they correct VASP's stress for its cutoff."}, "notes": ["VASP strained the relaxed crystal, in r²SCAN."], "values": {"bulk_modulus_in_GPa": 226, "shear_modulus_in_GPa": 107, "Young's_modulus_in_GPa": 276}, "structure": {"origin_choice": 2, "cell": {"a": 6.624, "c": 5.987}, "sites": [["Zr", "4a", 0, 0.75, 0.125], ["Si", "4b", 0, 0.25, 0.375], ["O", "16h", 0, 0.066, 0.1958]], "relaxed_in": "r²SCAN", "starting_structure": "a measured one from the Crystallography Open Database"}, "notes_on_the_results": {"notes": ["Elastic constants in GPa (atoms relaxed under strains of about 1%, x along a and y in the plane of a and b): C₁₁ = 418, C₁₂ = 65.5, C₁₃ = 154, C₃₃ = 480, C₄₄ = 110, C₆₆ = 48.6.", "A polycrystal, by Hill's mean: bulk modulus 226 GPa, shear modulus 107 GPa, Young's modulus 276 GPa, Poisson's ratio 0.30."]}, "run_times": {"this_calculation": ["The learned potential PET-OMat, finite-difference Hessian to precondition DFT's relaxation, 4 runs (12 atoms): 9 to 10 s each on 4 vCPUs (AMD EPYC), summing to 39 s.", "VASP, r²SCAN relaxation in a fixed cell for the elastic constants, 4 runs (12 atoms, 144 k-points): from 2.0 min (2 steps) to 2.9 min (3 steps) on 16 vCPUs, summing to 9.7 min.", "Together these used 2.6 vCPU-hours."]}}